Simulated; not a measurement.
{"formula": "BaAg(SeO3)2", "space_group": "C2/c", "property": "Bader charges", "method": {"name": "r²SCAN, with Bader's analysis of the density", "program": "our DFT code", "known_error": "In our tests on over 100 crystals, our DFT code's and VASP's mean charges of an element differed by 0.01 e in the median, and by about 0.3 e at most, in perchlorates, where our DFT code's match a calculation with all the electrons."}, "notes": ["Sites are numbered by element in the order of the structure's list, and are given only where an element's atoms differ by 0.05 e or more.", "A Bader charge is not an oxidation state: in a salt it's usually smaller, and in an alloy it also counts how the atoms share the space.", "Our own script averages the atoms' charges, and gives any maximum of the density on a bond between two like atoms of a non-metal or metalloid to those atoms.", "The remaining notes are on the crystal's structure and ground state.", "r²SCAN can choose the wrong magnetic order, or give one to a crystal that really has none."], "caution": "The crystal's structure or ground state is in some doubt; see the notes after the results.", "structure": {"cell": {"a": 8.033, "b": 5.424, "c": 16.262, "beta": 90.53}, "sites": [["Ag", "4a", 0, 0, 0], ["Ba", "4e", 0, 0.03, 0.25], ["Se", "8f", 0.1253, 0.4959, 0.0993], ["O", "8f", 0.0113, 0.2366, 0.6041], ["O", "8f", 0.034, 0.2834, 0.4097], ["O", "8f", 0.1773, 0.4618, 0.1986]], "relaxed_in": "r²SCAN", "starting_structure": "a calculated one from the Open Quantum Materials Database"}, "values": {"mean_charges_e": {"Ag": 0.99, "Ba": 1.71, "Se": 2.02, "O": -1.12}, "charges_of_unlike_sites_e": {"O1": -1.1, "O2": -1.09, "O3": -1.18}, "mean_basin_volumes_Å3": {"Ag": 19.0, "Ba": 25.4, "Se": 16.2, "O": 16.5}}, "ground_state": {"method": "r²SCAN", "program": "our DFT code", "energy_above_hull_meV_per_atom": 61, "magnetic_order": "antiferromagnetic"}, "notes_on_the_results": {"notes": ["The remaining notes are on the crystal's structure and ground state.", "Without a U, the gap in r²SCAN of a compound with moments on an open d shell can be several times too narrow."]}, "run_times": {"this_property": ["Our DFT code, r²SCAN single point with Bader charges (40 atoms, 60 k-points, spin-polarised): 82 s on 16 vCPUs (AMD EPYC)."]}}